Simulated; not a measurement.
{"formula": "Ba3HfTi2O9", "space_group": "P-3m1", "property": "Seebeck coefficient against doping and temperature", "of": {"carriers": "electrons"}, "method": {"name": "Boltzmann equation at a constant relaxation time, on r²SCAN's bands with spin–orbit coupling", "program": "The DFT code and BoltzTraP2 26.3.1", "known_error": "In our only tests with gaps over 1 eV in r²SCAN, on three oxides and TiCoSb, whose gaps reach 2.2 eV, it fell short of all 14 measured coefficients, typically by a third."}, "notes": ["BoltzTraP2 interpolated the bands from 202 k-points that symmetry leaves distinct, and misses further points near the edges by about 2 meV.", "Each mass is that of one parabolic band with as many electrons and the same conductivity or Seebeck coefficient.", "The values without an axis are for grains of all orientations side by side.", "While one sign of carrier conducts, the coefficient depends on how the relaxation time changes with energy, and not on its length. The second set of values has scattering in proportion to the density of states, which in doped crystals missed measurements by more, nearly always falling short, and sometimes had the wrong sign.", "Doping only moves the Fermi level in the static crystal's bands, which is crude at 10²¹ per cm³. Phonon drag and polarons are left out, and whether the crystal can be so doped or so heated isn't calculated.", "The remaining notes are on the crystal's structure and ground state.", "The gap in r²SCAN is typically 20 to 30% too narrow, by our tests."], "caution": "Some of these results are doubtful; see the notes after them.", "structure": {"cell": {"a": 5.73, "c": 7.025}, "sites": [["Ba", "1a", 0, 0, 0], ["Ba", "2d", "1/3", "2/3", 0.3279], ["Hf", "1b", 0, 0, 0.5], ["Ti", "2d", "1/3", "2/3", 0.8366], ["O", "3e", 0.5, 0, 0], ["O", "6i", 0.1712, 0.8288, 0.6729]], "relaxed_in": "r²SCAN", "starting_structure": "a calculated one from the Alexandria database"}, "values": {"net_doping_per_cm3": [1e+18, 1e+19, 1e+20, 1e+21], "seebeck_coefficient_microvolt_per_K": {"300 K": [-616, -419, -233, -91], "600 K": [-722, -524, -328, -148], "900 K": [-768, -570, -373, -181]}, "seebeck_coefficient_with_scattering_by_density_of_states_microvolt_per_K": {"300 K": [-527, -332, -157, -57], "600 K": [-649, -452, -260, -110], "900 K": [-714, -516, -321, -145]}, "seebeck_coefficient_by_axis_microvolt_per_K": {"a": {"300 K": [-617, -420, -234, -92], "600 K": [-723, -524, -329, -148], "900 K": [-770, -572, -375, -183]}, "c": {"300 K": [-615, -418, -231, -91], "600 K": [-720, -521, -326, -145], "900 K": [-764, -566, -368, -175]}}, "conductivity_over_relaxation_time_1e18_per_ohm_m_s": {"300 K": [0.033, 0.33, 3.3, 31], "600 K": [0.031, 0.31, 3.1, 30], "900 K": [0.029, 0.29, 2.9, 28]}, "conductivity_over_relaxation_time_by_axis_1e18_per_ohm_m_s": {"a": {"300 K": [0.034, 0.34, 3.4, 32], "600 K": [0.032, 0.32, 3.2, 30], "900 K": [0.03, 0.3, 3.0, 29]}, "c": {"300 K": [0.033, 0.33, 3.2, 30], "600 K": [0.03, 0.3, 3.0, 28], "900 K": [0.028, 0.28, 2.8, 26]}}, "fermi_level_above_the_conduction_band_bottom_eV": {"300 K": [-0.11, -0.05, 0.02, 0.13], "600 K": [-0.29, -0.17, -0.05, 0.11], "900 K": [-0.49, -0.31, -0.13, 0.08]}, "conductivity_mass_in_electron_masses": {"300 K": [0.84, 0.84, 0.85, 0.9], "600 K": [0.9, 0.9, 0.9, 0.95], "900 K": [0.96, 0.97, 0.97, 1.0]}, "seebeck_mass_in_electron_masses": {"300 K": [2.6, 2.6, 2.7, 3.2], "600 K": [2.9, 2.9, 3.0, 3.0], "900 K": [2.8, 2.8, 2.8, 2.7]}, "highest_power_factor_over_relaxation_time_1e10_W_per_m_K2_s": {"300 K": 27, "600 K": 65, "900 K": 91}, "doping_at_that_power_factor_per_cm3": {"300 K": 7e+20, "600 K": 9e+20, "900 K": 1e+21}, "seebeck_coefficient_at_that_power_factor_microvolt_per_K": {"300 K": -109, "600 K": -153, "900 K": -181}, "gap_of_these_bands_eV": 2.57}, "ground_state": {"method": "r²SCAN", "program": "dft", "energy_above_hull_meV_per_atom": 8, "magnetic_order": "none"}, "notes_on_the_results": {"notes": ["The bands have a gap of 2.57 eV, against a gap of 2.59 eV without spin–orbit coupling.", "Within 0.3 eV of their bottom, the conduction bands have minima at Γ (one valley, shared by 2 bands) and at Γ (one valley, 0.06 eV higher).", "The highest power factor is sought among the dopings of 10¹⁷ to 10²¹ per cm³ that give the coefficient the carriers' own sign, and leave the Fermi level within 0.5 eV of the gap. At 900 K it is still rising at one of those limits."]}, "run_times": {"this_property": ["r²SCAN+SOC single point with band energies, 3 runs (15 atoms, 4×4×4 k-mesh): from 14 s (bands at 22 k-points) to 62 s (bands at 189 k-points) on 16 vCPUs (AMD EPYC), summing to 93 s.", "BoltzTraP2, band interpolation and Boltzmann transport (15 atoms, 17 bands, 202 irreducible k-points): 6 s on 4 vCPUs (AMD EPYC).", "BoltzTraP2, band interpolation and search for valleys (15 atoms, 17 bands, 202 irreducible k-points): 3 s on 4 vCPUs (AMD EPYC).", "Together these used 25 vCPU-minutes."]}}